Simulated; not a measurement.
{"formula": "NaIF6", "space_group": "R-3", "property": "refractive index and optical absorption", "method": {"name": "r²SCAN by independent particles, moved to HSE06's gap, without excitons, local fields, phonons or spin–orbit coupling", "program": "dft", "known_error": "In our tests on 54 crystals with direct gaps over 1.2 eV, it missed the refractive index measured below the gap by 3% on average, while Abbe numbers were about a quarter too high, and absorption near the edge was often only half the measured."}, "notes": ["The onsets rest on HSE06's gap, which is too narrow in such halides, and leave out excitons, which lower a real edge and so take back part of that error. In our tests on five, that gap lay from 1.5 eV under the measured edge of absorption to 0.3 above it.", "Coordinates of k are in the reciprocal axes of the conventional cell.", "The remaining notes are on the crystal's structure and ground state.", "The gap of a halide in r²SCAN is typically 25 to 35% too narrow, by our tests.", "With spin–orbit coupling a gap in r²SCAN is usually too narrow, so it needn't be nearer the real one than the gap without."], "caution": "Some of these results are doubtful; see the notes after them.", "values": {"refractive_index_at_long_wavelengths": 1.62, "electronic_permittivity": 2.62, "refractive_index_at_589_nm": 1.66, "birefringence_at_long_wavelengths": 0.003, "birefringence_at_589_nm": 0.001, "abbe_number": 24, "onset_of_direct_absorption_at_1_per_μm_eV": 5.48, "onset_above_band_gap_eV": 0.04, "onset_of_direct_absorption_at_10_per_μm_eV": 5.49, "direct_absorption_at_589_nm_per_μm": 0, "efficiency_of_an_ideal_solar_cell_0.5_μm_thick_by_direct_absorption_percent": 0.0}, "structure": {"cell": {"a": 5.365, "c": 15.342}, "sites": [["Na", "3a", 0, 0, 0], ["I", "3b", 0, 0, 0.5], ["F", "18f", 0.0226, 0.3739, 0.2426]], "relaxed_in": "r²SCAN", "starting_structure": "a calculated one, made by putting other elements into a structure from the Materials Project or the Crystallography Open Database and relaxing it with the learned potential PET-OMat"}, "ground_state": {"method": "r²SCAN", "program": "dft", "energy_above_hull_meV_per_atom": 31, "magnetic_order": "none"}, "notes_on_the_results": {"notes": ["Every transition is moved up by 0.87 eV, which makes the least direct gap 5.48 eV, as in HSE06. The band gap in HSE06 is 5.44 eV, and without phonons nothing is absorbed between the two.", "The transition across r²SCAN's least direct gap, at the zone-boundary point k = (0, 0, 1.5), is allowed: its Kane energy 2|p|²/m is 1.39 eV, as a mean over polarisations (0.00 across c and 4.2 along c).", "Up to 12 eV, the mean ε₂, smoothed by 0.1 eV, has peaks of 9.7 at 5.7 eV, 3.6 at 8.2 eV and 9.5 at 9.7 eV.", "Spin–orbit coupling, which is left out, narrows the least direct gap by 0.45 eV, and may move the onsets by as much."]}, "run_times": {"this_property": ["HSE06 single point with band energies (8 atoms, 50 k-points, bands at 5 k-points): 9 s on 16 vCPUs (AMD EPYC).", "r²SCAN single point with independent-particle optics (8 atoms, 162 k-points, 81-point k-mesh for the optics, 61 bands, k·p interpolation between the k-points): 37 s on 4 vCPUs (Intel Xeon).", "r²SCAN single point with independent-particle optics (8 atoms, 162 k-points, 1 k-point for the optics, 17 empty bands): 13 s on 4 vCPUs (Intel Xeon).", "Together these used 5.7 vCPU-minutes."]}}